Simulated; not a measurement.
{"film": "amorphous Al₃O₃N", "guest": "Mn", "charge": "+2", "method": "Plane-wave PAW DFT in our DFT code, at Γ, in fixed periodic cells with one added atom of the guest. Many starts were proposed by a learned potential, and r²SCAN found every structure here, with a cutoff of 330 eV, coarse grids and a held total spin. Energies are single points at those structures, with a free spin and the program's search for lower electronic states, in r²SCAN, r²SCAN+rVV10 and PBEsol at 570 eV, and in HSE06 and DD-PBE0 at 510 eV. (The cutoffs are smooth, and the program's warnings quote their upper ends, 10% higher.) Another method may prefer another site, spin or path than r²SCAN's. DD-PBE0 is PBE0 with 1/ε∞ of exact exchange, here 0.31. A full shell with a wide gap was tested for a magnetic state only in r²SCAN. There is no spin–orbit coupling, and no thermal or zero-point term. A cell's highest filled and lowest empty Kohn–Sham levels are given where they lie at the guest, shifted for its images, which can put them outside the gap.", "cells": "The film is modelled by 6 periodic cells, with no surface, which were chosen from 12 for a low energy and a wide gap. First the learned potential PET-MAD-S 1.6 quenched them from the melt at a median rate of about 60 K/ps, with springs to keep hot anions from pairing. r²SCAN, in an earlier build of our DFT code, then aged each by keeping whichever of over 100 local disturbances lowered it, and r²SCAN+rVV10 relaxed it to zero stress. This record uses 2 of them.", "check_against_measurements": "This film and charge haven't been checked. In the method's main check, which it missed, singly charged ions' barriers in SiO₂ and As₂Se₃ were about a quarter too low. Six looser comparisons were from 56% too low to 31% too high, and four disputed or doubtful measurements were missed by factors of 2 to 9.", "known_errors": "Cells' barriers scatter by a median 21% of their mean. A missed chain leaves a barrier too high, and a missed site too low. Searched twice as hard from another seed, 11 barriers under 2.8 eV moved by a mean of 7% (37% at worst). Higher ones are usually too high: 11 moved by a mean of 12% (39% at worst), mostly downwards. The RPA, at r²SCAN's structures, differed from 113 full shells' barriers by a mean of 4%, and VASP's r²SCAN from 14 barriers by 1%. In cells four times as large, 9 barriers at charge +1 moved by a mean of 1.4%, and 3 other saddles weren't found again. Real films have rarer and deeper traps, and other defects, than a few small cells do.", "film_alone": {"atoms_in_a_cell": {"Al": 48, "N": 16, "O": 48}, "density_g_per_cm3": 3.19, "r²SCAN_permittivity_at_Γ_as_a_median_of_three_cells": {"static": 8.93, "optical": 3.19}, "gap_at_Γ_eV": {"r²SCAN": 3.8, "r²SCAN+rVV10": 3.74, "PBEsol": 3.14, "HSE06": 4.7, "DD-PBE0": 5.99}}, "definitions": "A cell's barrier is the highest top on the lowest chain of hops found that takes the guest from its lowest site to a site at least 10 Å away, and counts from the lowest site. The search, in r²SCAN, pulled the guest from the low sites in many directions, ran elastic bands between some of them, converged the saddles that mattered, and relaxed to both sides of each. The other methods were run only at the first site and r²SCAN's one or two highest tops, so they can miss their own highest. It's that atom's own barrier, with no field and no other defect. The charge is the whole cell's, and the barrier has no correction for its images. The film's strain energy is that of its atoms as they stand, with the guest taken away, over the untouched film. Its lasting change compares the last site with the first, each emptied and relaxed. Two of the film's atoms count as bonded up to 0.33 Å over their covalent radii's sum, unless both are Si, Ge, B or P and they share two or more N, O or C neighbours. A bond is listed as broken or made only if their distance also changes by over 0.5 Å, and a metal's contacts with metals, Si or Ge aren't listed.", "this_charge's_mean_energy_over_the_stablest_at_mid-gap_eV": {"r²SCAN": 0.0, "HSE06": 0.0}, "mean_barrier_eV": {"r²SCAN": 2.43, "r²SCAN+rVV10": 2.47, "PBEsol": 2.29, "HSE06": 2.42, "DD-PBE0": 2.41}, "methods_spread_percent_of_r²SCAN's": 7, "methods_agree_on_the_cells'_order": false, "rates": {"about": "log₁₀ of the rate a second of such a move, from each method's mean barrier, with an assumed prefactor of 10¹³ a second, no field, and the film and the charge unchanged. An error of 0.2 eV is 1.5 powers of ten at 400 °C.", "100 °C": {"r²SCAN": -19.8, "r²SCAN+rVV10": -20.4, "PBEsol": -17.9, "HSE06": -19.7, "DD-PBE0": -19.5, "r²SCAN's_slowest_and_fastest_cells": [-20.5, -19.1]}, "400 °C": {"r²SCAN": -5.2, "r²SCAN+rVV10": -5.5, "PBEsol": -4.1, "HSE06": -5.1, "DD-PBE0": -5.0, "r²SCAN's_slowest_and_fastest_cells": [-5.6, -4.8]}}, "by_cell": {"cell 1": {"search": "7 paths that a learned potential proposed, 267 pulls and 8 bands met 84 sites and 43 converged saddles, in 7,493 force calls, of which the last 3,551 gained little or nothing.", "barrier_eV": {"r²SCAN": 2.48, "r²SCAN+rVV10": 2.5, "PBEsol": 2.22, "HSE06": 2.58, "DD-PBE0": 2.62}, "r²SCAN": {"lowest_site": {"film's_bonds_changed": "none", "neighbours_Å": "O 2.01, O 2.07, N 2.29, N 2.35, O 2.56", "guest's_Bader_charge_e": 1.42, "cell's_moment_μB": 5.0, "guest's_Hirshfeld_moment_μB": 4.48, "lowest_empty_level": {"over_the_film's_valence_edge_eV": 2.38, "share_on_the_guest": 0.65}, "film's_strain_energy_eV": 1.75, "atoms_within_3.6_Å_of_the_guest_xyz": "O 0.22 -1.77 -0.93; O -0.73 -0.14 1.93; N 1.93 0.59 1.08; N -1.01 0.82 -1.96; O 0.21 2.55 -0.12; Al 0.49 2.05 -1.97; Al 2.86 0.19 -0.56; Al 0.73 0.78 2.76; O -2.12 1.97 0.78; Al 1.89 2.31 0.29; Al -2.32 1.77 -0.97; Al -1.30 -2.72 -0.93; N 2.26 1.68 -1.43; Al -2.34 0.72 2.00; Al -1.00 -2.01 2.27; Al -0.90 -0.81 -3.04; N -2.06 -2.50 0.75; Al 1.50 -2.13 -2.09; O 0.75 -2.42 2.21; Al -0.82 3.16 1.20; O 2.90 -1.32 -1.47"}, "highest_top": {"distance_from_the_lowest_site_Å": 5.5, "film's_bonds_changed_since_then": {"broken": {"Al–O": 1, "Al–N": 2}, "made": {"Al–O": 1}}, "neighbours_Å": "O 1.97, N 2.06, N 2.08, O 2.33, N 2.44", "guest's_Bader_charge_e": 1.23, "cell's_moment_μB": 5.0, "guest's_Hirshfeld_moment_μB": 4.18, "highest_filled_level": {"over_the_film's_valence_edge_eV": 0.52, "share_on_the_guest": 0.43}, "film's_strain_energy_eV": 4.49, "atoms_within_3.6_Å_of_the_guest_xyz": "O -0.09 -1.15 1.60; N -1.82 0.72 0.64; N 1.45 1.01 1.10; O 1.78 -0.22 -1.49; N -0.70 0.39 -2.30; Al -0.74 1.98 1.39; Al 2.53 -0.13 0.16; Al -2.29 0.64 -1.13; Al 0.70 -2.44 0.70; O 0.37 -2.56 -1.11; Al 1.11 1.50 -2.23; Al -0.13 -1.49 -2.59; O -0.03 3.08 0.18; Al -2.66 -0.62 1.57; O 2.45 -1.89 0.66; Al -0.42 -0.36 3.38; Al 2.10 0.66 2.77; O 2.42 2.31 -1.24"}, "hops": [{"top_eV": 1.55, "neighbours_at_the_top_Å": "O 1.93, N 2.06, O 2.43, O 2.46, O 2.57", "next_site_eV": 0.69, "neighbours_there_Å": "O 1.95, O 1.96, O 2.13, O 2.29, N 2.37", "guest_moves_Å": 3.6, "film's_largest_move_Å": 2.1, "lesser_sites_passed": 3}, {"top_eV": 2.09, "neighbours_at_the_top_Å": "O 1.90, O 1.96, O 2.08, N 2.68", "next_site_eV": 0.7, "neighbours_there_Å": "O 2.02, O 2.13, O 2.13, O 2.16, N 2.30", "guest_moves_Å": 3.7, "film's_largest_move_Å": 2.1, "lesser_sites_passed": 1}, {"top_eV": 2.48, "neighbours_at_the_top_Å": "O 1.97, N 2.06, N 2.08, O 2.33, N 2.44", "next_site_eV": 0.35, "neighbours_there_Å": "O 1.97, O 2.00, N 2.03, O 2.49, Al 2.66, N 2.66, Al 2.98", "guest_moves_Å": 4.9, "film's_largest_move_Å": 1.9, "lesser_sites_passed": 7}, {"top_eV": 1.1, "neighbours_at_the_top_Å": "O 1.94, N 1.94, O 2.14, N 2.33, O 2.46, Al 2.66", "next_site_eV": 0.2, "neighbours_there_Å": "N 1.97, O 1.97, O 2.15, N 2.22, O 2.39, Al 2.64, Al 2.68", "guest_moves_Å": 2.3, "film's_largest_move_Å": 1.5, "lesser_sites_passed": 1}, {"top_eV": 1.29, "neighbours_at_the_top_Å": "N 1.96, O 1.97, N 2.16, O 2.21", "next_site_eV": 0.03, "neighbours_there_Å": "O 1.97, N 1.97, O 2.15, O 2.17, O 2.28, Al 2.41", "guest_moves_Å": 2.9, "film's_largest_move_Å": 0.8, "lesser_sites_passed": 3}, {"top_eV": 2.4, "neighbours_at_the_top_Å": "O 1.88, N 2.01, N 2.27, O 2.57, Al 2.66", "next_site_eV": 2.07, "neighbours_there_Å": "O 1.96, O 2.10, N 2.16, O 2.20", "guest_moves_Å": 4.9, "film's_largest_move_Å": 2.3, "lesser_sites_passed": 5}], "film's_bonds_changed_at_the_end": {"broken": {"Al–N": 1, "Al–O": 2}, "made": {"Al–O": 3}}, "lasting_change_in_the_film_eV": 0.0}}, "cell 2": {"search": "4 paths that a learned potential proposed, 494 pulls and 23 bands met 133 sites and 53 converged saddles, in 16,382 force calls, of which the last 3,738 gained little or nothing.", "barrier_eV": {"r²SCAN": 2.38, "r²SCAN+rVV10": 2.43, "PBEsol": 2.36, "HSE06": 2.26, "DD-PBE0": 2.2}, "r²SCAN": {"lowest_site": {"film's_bonds_changed": {"broken": {"Al–O": 6, "Al–N": 1}, "made": {"Al–O": 5}}, "neighbours_Å": "O 2.06, N 2.13, O 2.15, O 2.29, O 2.34", "guest's_Bader_charge_e": 1.47, "cell's_moment_μB": 5.0, "guest's_Hirshfeld_moment_μB": 4.5, "highest_filled_level": {"over_the_film's_valence_edge_eV": 0.6, "share_on_the_guest": 0.57}, "film's_strain_energy_eV": 4.17, "atoms_within_3.6_Å_of_the_guest_xyz": "O -1.86 0.86 0.10; N 0.46 -2.08 0.06; O 1.47 0.01 1.58; O 1.33 0.99 -1.59; O -0.07 2.33 0.22; Al 1.27 -1.73 1.70; Al 0.19 2.27 -1.54; O -1.79 -0.82 -2.02; O -0.53 -1.25 2.65; Al 1.68 -2.22 -1.33; Al -3.06 -0.28 -0.41; Al 1.40 1.48 2.46; Al -1.88 2.57 0.72; N -2.71 -2.01 0.28; Al -1.92 -2.11 1.97; O 3.09 -1.08 -1.18; O 0.70 -1.94 -2.81; O -0.97 1.88 -2.78; Al -1.96 -2.55 -1.58; Al 2.91 0.46 -2.05"}, "highest_top": {"distance_from_the_lowest_site_Å": 6.6, "film's_bonds_changed_since_then": {"broken": {"Al–O": 9}, "made": {"Al–O": 6, "Al–N": 1}}, "neighbours_Å": "O 1.96, O 2.05, O 2.05, O 2.19, O 2.24", "guest's_Bader_charge_e": 1.44, "cell's_moment_μB": 5.0, "guest's_Hirshfeld_moment_μB": 4.37, "highest_filled_level": {"over_the_film's_valence_edge_eV": 0.27, "share_on_the_guest": 0.61}, "film's_strain_energy_eV": 4.53, "atoms_within_3.6_Å_of_the_guest_xyz": "O 0.26 1.42 1.33; O 1.74 -0.78 -0.75; O -0.58 0.66 -1.86; O -1.12 -0.99 1.60; O -0.84 -1.90 -0.84; Al 0.89 -2.32 -0.55; Al 0.31 2.25 -1.36; Al -1.02 0.82 2.47; O -2.30 1.24 1.12; O 1.22 -2.39 1.30; Al -2.02 -1.20 -1.97; Al -2.42 -1.80 0.68; Al 0.09 -1.79 2.61; Al 1.72 2.35 1.25; O -1.07 3.12 -0.83; O 0.31 -0.27 3.52; N 1.70 3.07 -0.54; N -3.38 -0.90 -0.75; N 3.20 1.35 0.91"}, "hops": [{"top_eV": 0.72, "neighbours_at_the_top_Å": "O 2.06, O 2.08, O 2.14, O 2.25, N 2.26", "next_site_eV": 0.07, "neighbours_there_Å": "O 2.01, O 2.06, O 2.10, N 2.28, O 2.37", "guest_moves_Å": 0.4, "film's_largest_move_Å": 1.0, "lesser_sites_passed": 1}, {"top_eV": 1.35, "neighbours_at_the_top_Å": "O 1.98, O 1.98, O 2.19, N 2.24, O 2.30", "next_site_eV": 1.11, "neighbours_there_Å": "O 1.99, O 2.01, O 2.15, O 2.35, N 2.55", "guest_moves_Å": 2.3, "film's_largest_move_Å": 1.2, "lesser_sites_passed": 1}, {"top_eV": 2.15, "neighbours_at_the_top_Å": "O 1.90, O 1.92, O 2.10, O 2.25, Al 2.56, N 2.70", "next_site_eV": 0.2, "neighbours_there_Å": "O 2.09, O 2.10, N 2.15, O 2.36, O 2.65", "guest_moves_Å": 3.8, "film's_largest_move_Å": 0.8}, {"top_eV": 2.38, "neighbours_at_the_top_Å": "O 1.96, O 2.05, O 2.05, O 2.19, O 2.24", "next_site_eV": 1.77, "neighbours_there_Å": "O 1.95, O 2.01, O 2.12, O 2.20, O 2.25", "guest_moves_Å": 4.1, "film's_largest_move_Å": 1.1, "lesser_sites_passed": 3}, {"top_eV": 2.2, "neighbours_at_the_top_Å": "O 1.92, N 2.09, O 2.21, O 2.30, O 2.54, Al 2.58", "next_site_eV": 1.28, "neighbours_there_Å": "O 2.02, O 2.09, O 2.11, N 2.29, O 2.50, O 2.60", "guest_moves_Å": 3.2, "film's_largest_move_Å": 1.1, "lesser_sites_passed": 1}, {"top_eV": 2.08, "top_is": "the highest point of a pull or a band, as no saddle converged", "neighbours_at_the_top_Å": "O 2.02, O 2.07, O 2.13, O 2.21, O 2.31", "next_site_eV": 1.88, "neighbours_there_Å": "O 2.02, O 2.06, O 2.15, O 2.29, O 2.39, O 2.56", "guest_moves_Å": 1.1, "film's_largest_move_Å": 1.1}], "film's_bonds_changed_at_the_end": {"broken": {"Al–O": 7}, "made": {"Al–O": 7, "Al–N": 1}}, "lasting_change_in_the_film_eV": -0.8}}}, "doubts": ["Some of these results are doubtful; see the notes after them."], "notes_on_the_results": {"doubts": ["In the single step over the highest top in cell 2, one of the film's atoms moves 1.0 Å, and the guest only 0.4 Å. That may be what frees the guest, or a lower chain may avoid it."]}, "run_times": ["further relaxations at one charge, in r²SCAN at the searches' cutoff, in our DFT code, 2 runs (113 atoms): 93 to 99 s each on one H100.", "a stretch of the search for hops, in r²SCAN at the searches' cutoff, in our DFT code, 5 runs (113 atoms): 580 to 1,413 s each on one H100.", "searches for saddles and their ends with a learned potential, and not DFT, 4 runs (113 atoms): 410 to 539 s each on one shared H100.", "saddles from proposed paths, in r²SCAN at the searches' cutoff, in our DFT code, 2 runs (113 atoms): 119 to 148 s each on one H100.", "single points in r²SCAN, with the search for lower states, in our DFT code, 7 runs (112 to 113 atoms): 68 to 508 s each on 8 vCPUs (AMD EPYC 9755).", "single points in r²SCAN, then r²SCAN+rVV10, then PBEsol, with the search for lower states, in our DFT code, 6 runs (113 atoms): 153 to 238 s each on 8 vCPUs (AMD EPYC 9755).", "single points in HSE06, then DD-PBE0, with the search for lower states, in our DFT code, 6 runs (113 atoms): 24 to 40 s each on one H100.", "relaxations of the film with the guest taken out, in r²SCAN at the searches' cutoff, in our DFT code, 2 runs (112 atoms): 265 to 306 s each on 4 vCPUs (AMD EPYC 9755).", "bands that could complete a lower chain, in r²SCAN at the searches' cutoff, in our DFT code, 2 runs (113 atoms): 38 to 105 s each on one H100."]}